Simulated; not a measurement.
{"formula": "BaZnF4", "space_group": "Cmc2_1", "property": "the electronic and static permittivities, Born charges and optical vibrations at Γ", "method": {"name": "a repeat of the dielectric response, starting from the crystal as relaxed in r²SCAN", "program": "VASP 6.6.1", "run_in": "r²SCAN", "the_first_calculation_was_run_in": "r²SCAN", "as_run": ["VASP calculated the response to a field from finite fields, and the vibrations at Γ from displacements in r²SCAN, for the crystal as our DFT code relaxed it."], "by_quantity": ["birefringence: r²SCAN, of the electrons alone, at long wavelengths; in size", "refractive index: r²SCAN, of the electrons alone, at long wavelengths"], "the_first_calculation_in_general": "Perturbation theory gives the electronic permittivity and, except in most magnets, the Born charges. Where it can't take the ground state's functional, another stands in. Harmonic vibrations give the ions' part. Against measurements, r²SCAN's electronic permittivity was typically 5% off (HSE06's 2%), at worst 31% high or 66% low, and the top frequency 3%. Across 120 crystals, r²SCAN's static permittivity was typically 4% off below 20, and 21% above. Our DFT code gives the electrons' response and force constants. A repeat uses VASP. Our own scripts take slopes where runs give only forces or Berry phases, impose symmetry and sum rules, find the modes, and apply Gonze and Lee's formulas.", "caveats": ["VASP's response to a field is on a fixed k-mesh, and unlike our DFT code's has no test of its own error."]}, "notes": ["VASP calculated the response to a field from finite fields, and the vibrations at Γ from displacements in r²SCAN, for the crystal as our DFT code relaxed it.", "VASP's response to a field is on a fixed k-mesh, and unlike our DFT code's has no test of its own error. We set its finite fields up to 2.5 times as strong as those from which VASP warns of tunnelling."], "values": {"electronic_permittivity": 2.4, "static_permittivity": 12.0, "refractive_index": 1.548, "birefringence": 0.032, "lowest_optical_vibration_at_Γ_in_cm⁻¹": 53, "highest_vibration_at_Γ_without_the_longitudinal_shift_in_cm⁻¹": 490, "highest_vibration_at_Γ_with_the_longitudinal_shift_in_cm⁻¹": 504}, "structure": {"cell": {"a": 4.212, "b": 14.5, "c": 5.822}, "sites": [["Ba", "4a", 0, 0.1464, 0], ["Zn", "4a", 0, 0.4121, 0.0375], ["F", "4a", 0, 0.0779, 0.5483], ["F", "4a", 0, 0.3012, 0.2396], ["F", "4a", 0, 0.3311, 0.7672], ["F", "4a", 0, 0.4718, 0.3612]], "relaxed_in": "r²SCAN", "starting_structure": "a measured one from the Crystallography Open Database"}, "notes_on_the_results": {"notes": ["Electronic permittivity ε∞, with the ions held: 2.44 along a, 2.34 along b and 2.41 along c, with a mean of 2.40. Well below the gap and above the vibrations, the mean gives a refractive index of 1.548, and the birefringence is 0.032.", "Born charges in e, as means over directions: Ba +2.64 (principal values +2.34, +2.75 and +2.84), Zn +2.25, F1 −1.22 (principal values −1.66, −1.14 and −0.87), F2 −1.24, F3 −1.23 (principal values −1.40, −1.25 and −1.03), F4 −1.20 (principal values −1.56, −1.03 and −1.02). For a shift and a field along c they are +2.63, +2.31, −1.10, −1.20, −1.38 and −1.25.", "Static permittivity, with the ions free and the cell held: 10.0 along a, 16.2 along b and 9.66 along c, with a mean of 12.0. Of the 9.56 that the ions add to the mean, 3.18 comes from the vibration at 53 cm⁻¹ (kinetic energy 60% Ba and 30% F), 1.50 from that at 171 cm⁻¹ (77% F and 22% Zn) and 0.87 from that at 198 cm⁻¹ (87% F and 12% Ba). The polar vibrations' mean frequency, weighted by what each adds and taken over inverse squares, is 81 cm⁻¹.", "Optical vibrations at Γ, without the longitudinal shift, run from 53 to 490 cm⁻¹, and number 33. The lowest one's kinetic energy is 60% Ba and 30% F, and the highest one's 97% F. With the field that a long polar wave brings, the highest frequency in any direction is 504 cm⁻¹, and that vibration's kinetic energy is 88% F and 12% Zn."]}, "run_times": {"this_calculation": ["VASP, r²SCAN finite-field permittivity and Born charges with their ground state (12 atoms, 100 k-points): 23 min on 16 vCPUs (Intel Xeon).", "VASP, r²SCAN forces in one displaced cell for Γ phonons, 24 runs (12 atoms, 48 k-points): 48 s to 3.9 min each on 16 vCPUs, summing to 33 min.", "Together these used 15 vCPU-hours."]}}